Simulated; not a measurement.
{"formula": "RbI3O8", "space_group": "P-4", "property": "electric field gradients and quadrupole couplings", "method": {"name": "r²SCAN+rVV10", "program": "dft", "known_error": "In our tests on 74 crystals, 83 quadrupole couplings of various elements lay typically 10% from the measured ones, and within 25% four times in five, though small ones can be far off."}, "notes": ["The gradients are for atoms at rest. Vzz is the tensor's principal value of largest size. A coupling is the size of eQVzz/h, for the isotope's tabulated quadrupole moment Q (Stone, IAEA, INDC(NDS)-0833, 2021). A site's number counts its element's sites in the structure's order.", "Spin–orbit coupling is left out, which can move the gradients at and beside I. In our tests it moved some heavy elements' by next to nothing, and Bi's in Bi₂Se₃ by over half.", "The remaining notes are on the crystal's structure and ground state.", "The gap in r²SCAN+rVV10 is typically 20 to 30% too narrow, by our tests.", "With spin–orbit coupling a gap in r²SCAN+rVV10 is usually too narrow, so it needn't be nearer the real one than the gap without."], "caution": "The crystal's structure or ground state is in some doubt; see the notes after the results.", "structure": {"cell": {"a": 8.157, "c": 6.101}, "sites": [["Rb", "1a", 0, 0, 0], ["Rb", "1c", 0.5, 0.5, 0], ["I", "2g", 0, 0.5, 0.0975], ["I", "4h", 0.2346, 0.26, 0.5932], ["O", "4h", 0.0231, 0.2267, 0.6569], ["O", "4h", 0.1585, 0.6936, 0.1304], ["O", "4h", 0.1469, 0.3859, 0.261], ["O", "4h", 0.2591, 0.4646, 0.6942]], "relaxed_in": "r²SCAN+rVV10", "starting_structure": "a guess, made by putting other elements into another crystal's structure, and relaxing or resizing it with learned potentials"}, "values": {"sites": {"Rb1": {"Vzz_1e21_V_per_m2": -1.55, "asymmetry": 0.0, "isotope": "87Rb", "quadrupole_coupling_size_MHz": 5.0, "highest_NQR_line_MHz": 2.5}, "Rb2": {"Vzz_1e21_V_per_m2": -2.99, "asymmetry": 0.0, "isotope": "87Rb", "quadrupole_coupling_size_MHz": 9.64, "highest_NQR_line_MHz": 4.82}, "I1": {"Vzz_1e21_V_per_m2": -61.5, "asymmetry": 0.58, "Vzz_axis": "along c", "isotope": "127I", "quadrupole_coupling_size_MHz": 1022, "highest_NQR_line_MHz": 290}, "I2": {"Vzz_1e21_V_per_m2": -58.9, "asymmetry": 0.64, "Vzz_axis": "at 51° to its shortest bond (to O)", "isotope": "127I", "quadrupole_coupling_size_MHz": 980, "highest_NQR_line_MHz": 275}, "O1": {"Vzz_1e21_V_per_m2": 15.0, "asymmetry": 0.11, "isotope": "17O", "quadrupole_coupling_size_MHz": 9.31, "highest_NQR_line_MHz": 2.79}, "O2": {"Vzz_1e21_V_per_m2": 13.7, "asymmetry": 0.64, "isotope": "17O", "quadrupole_coupling_size_MHz": 8.47, "highest_NQR_line_MHz": 2.38}, "O3": {"Vzz_1e21_V_per_m2": 17.0, "asymmetry": 0.29, "isotope": "17O", "quadrupole_coupling_size_MHz": 10.5, "highest_NQR_line_MHz": 3.1}, "O4": {"Vzz_1e21_V_per_m2": 14.0, "asymmetry": 0.05, "isotope": "17O", "quadrupole_coupling_size_MHz": 8.67, "highest_NQR_line_MHz": 2.6}}}, "ground_state": {"method": "r²SCAN+rVV10", "program": "dft", "energy_above_hull_meV_per_atom": 22, "magnetic_order": "none"}, "notes_on_the_results": {"notes": ["By Löwdin's projections, I1's p orbital along the axis of Vzz holds 1.20 electrons, and the two across it 0.82 each on average; I2's p orbital along the axis of Vzz holds 1.12 electrons, and the two across it 0.85 each on average. These counts move charge from anions to cations, so they compare only between sites with like neighbours, and to about 0.03 electron. In our tests such counts followed large changes of a gradient, but not always those of about 10%.", "The remaining notes are on the crystal's structure and ground state.", "The crystal's relaxation moved far from the starting structure."]}, "run_times": {"this_property": ["r²SCAN+rVV10 single point with electric field gradients (24 atoms, 96 k-points): 31 s on 16 vCPUs (Intel Xeon).", "r²SCAN+rVV10 single point (24 atoms, 96 k-points): 34 s on 16 vCPUs (Intel Xeon).", "Together these used 17 vCPU-minutes."]}}